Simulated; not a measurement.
{"formula": "MnSc2HfS6", "space_group": "R3", "property": "Bader charges", "method": {"name": "r²SCAN, with Bader's analysis of the density", "program": "our DFT code", "known_error": "In our tests on over 100 crystals, our DFT code's and VASP's mean charges of an element differed by 0.01 e in the median, and by about 0.3 e at most, in perchlorates, where our DFT code's match a calculation with all the electrons."}, "notes": ["A Bader charge is not an oxidation state: in a salt it's usually smaller, and in an alloy it also counts how the atoms share the space.", "Our own script averages the atoms' charges, and gives any maximum of the density on a bond between two like atoms of a non-metal or metalloid to those atoms.", "The values leave out spin–orbit coupling.", "The remaining notes are on the crystal's structure and ground state.", "r²SCAN can choose the wrong magnetic order, or give one to a crystal that really has none."], "caution": "The crystal's structure or ground state is in some doubt; see the notes after the results.", "structure": {"cell": {"a": 6.414, "c": 17.565}, "sites": [["Mn", "3a", 0, 0, 0], ["Sc", "3a", 0, 0, 0.1947], ["Sc", "3a", 0, 0, 0.6974], ["Hf", "3a", 0, 0, 0.5062], ["S", "9b", -0.0024, 0.3073, 0.6007], ["S", "9b", 0.0095, 0.6916, 0.1005]], "relaxed_in": "r²SCAN", "starting_structure": "a calculated one from the Alexandria database"}, "values": {"mean_charges_e": {"Mn": 1.31, "Sc": 1.89, "Hf": 2.26, "S": -1.23}, "mean_basin_volumes_Å3": {"Mn": 11.8, "Sc": 10.2, "Hf": 12.3, "S": 27.4}}, "ground_state": {"method": "r²SCAN", "program": "our DFT code", "energy_above_hull_meV_per_atom": 57, "magnetic_order": "antiferromagnetic"}, "notes_on_the_results": {"notes": ["The remaining notes are on the crystal's structure and ground state.", "Without a U, the gap in r²SCAN of a compound with moments on an open d shell can be several times too narrow."]}, "run_times": {"this_property": ["Our DFT code, r²SCAN single point with Bader charges (20 atoms, 108 k-points, spin-polarised): 26 s on 16 vCPUs (AMD EPYC)."]}}